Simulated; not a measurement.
{"formula": "Pt2Ga", "space_group": "Fm-3m", "property": "relaxed structure and formation energy", "method": {"name": "r²SCAN", "program": "our DFT code", "known_error": "On alloys and other crystals with few anions or none in our tests, it missed measured formation enthalpies by 0.05 eV per atom and volumes by 1.5% on average. Its competing phases and elements may have used any of our builds. Put on one zero, their energies agreed within 0.13 meV per atom in nine of ten, but about one magnetic run in fifty ended in another state."}, "notes": ["A learned potential took the relaxation's first steps, and DFT finished it. No distortion of lower symmetry was looked for, except any that an order of spins or orbitals brings, so the crystal may be unstable against one.", "The values with spin–orbit coupling rest on a further run, with no atom moved. All the others leave it out. In our tests on six compounds, our DFT code and VASP differed by 0.01 eV per atom on average in the coupling's effect on the formation energy.", "The hull is built from a list of measured and predicted phases of these elements, in the same method. Most of those were relaxed by a learned potential and then loosely by DFT, which in a few left the potential's cell as it was.", "In our tests the cohesive energies of 22 transition metals missed by 0.4 eV per atom on average, and a compound carries its elements' errors in proportion.", "The states at the Fermi level are averaged over about 0.1 eV.", "The formation energy is relative to fcc Pt and α-Ga."], "caution": "Some of these results are doubtful; see the notes after them.", "values": {"formation_energy_eV_per_atom": -0.562, "energy_above_hull_meV_per_atom": 14, "cohesive_energy_eV_per_atom": 5.3, "band_gap_eV": 0.0, "states_at_fermi_level_per_eV_per_atom": 0.34, "unenhanced_sommerfeld_coefficient_mJ_per_K2_per_mol_of_atoms": 0.8, "density_g_per_cm3": 15.53, "volume_Å3_per_atom": 16.4, "magnetic_order": "none", "formation_energy_with_spin_orbit_eV_per_atom": -0.516, "band_gap_with_spin_orbit_eV": 0.0, "states_at_fermi_level_with_spin_orbit_per_eV_per_atom": 0.34, "dimensions_of_bonding": 3, "is_polar": false, "nearest_neighbours_Å": {"Pt–Ga": 2.52}, "neighbours": {"Pt": "4 Ga at 2.52 Å and 6 Pt at 2.91 Å", "Ga": "8 Pt at 2.52 Å [cube]"}, "lowest_mixture_of_other_formulas": [{"formula": "Pt3Ga2", "space_group": "P6_3/mmc", "share_of_atoms": 0.556, "formation_energy_eV_per_atom": -0.632, "structure_is_by_analogy": true}, {"formula": "Pt3Ga", "space_group": "P4/mbm", "share_of_atoms": 0.444, "formation_energy_eV_per_atom": -0.48, "structure_is_from": "the Materials Project"}], "energy_above_that_mixture_meV_per_atom": 2}, "measured": ["Measured on GaPt2 (Pmma): volume 14.74 Å³/atom (diffraction).", "Measured on GaPt2 (Pmma): volume 14.67 Å³/atom (diffraction)."], "structure": {"cell": {"a": 5.816}, "sites": [["Pt", "8c", 0.25, 0.25, 0.25], ["Ga", "4a", 0, 0, 0]], "relaxed_in": "r²SCAN", "before_relaxation": {"source": "a calculated one from the Alexandria database", "space_group": "Fm-3m", "cell": {"a": 5.875}, "sites": [["Pt", "8c", 0.25, 0.25, 0.25], ["Ga", "4a", 0, 0, 0]]}}, "notes_on_the_results": {"notes": ["The crystal lies 14 meV per atom above another structure of this formula, one built by analogy with a form of Pt₂Al, in space group Pnma. That structure has a formation energy of −0.576 eV per atom and 14.9 Å³ per atom, and is listed with 12 atoms in its primitive cell. On its own mesh of k-points, that structure's gap is zero in r²SCAN.", "Another structure of this formula, a measured one (COD 1523391) in space group Pmma, lies 11 meV per atom below the crystal.", "No lower state came from starting with parallel spins."]}, "run_times": {"relaxation_and_ground_state": ["The learned potential PET-MAD, first guess at the structure, which DFT may not use (3 atoms): 15 s on 4 vCPUs (AMD EPYC).", "Our DFT code, r²SCAN single point, 4 runs (3 atoms): from 3 s (9×9×9 k-mesh, light settings) to 6 s (6×6×6 k-mesh, spin-polarised) on 4 vCPUs (Intel Xeon), summing to 17 s.", "Our DFT code, r²SCAN relaxation, 2 runs (3 atoms): 7 s (16×16×16 k-mesh, 2 steps) and 8 s (9×9×9 k-mesh, 4 steps) on 4 vCPUs (Intel Xeon).", "Our DFT code, r²SCAN single point with band energies (3 atoms, 1,024 k-points, bands at 145 k-points): 9 s on 4 vCPUs (Intel Xeon).", "Our DFT code, r²SCAN single point with density of states (3 atoms, 14×14×14 k-mesh): 12 s on 4 vCPUs (Intel Xeon).", "Our DFT code, r²SCAN+SOC single point with density of states (3 atoms, 14×14×14 k-mesh): 23 s on 4 vCPUs (Intel Xeon).", "Together these used 6.1 vCPU-minutes."]}}